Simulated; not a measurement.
{"formula": "Au2Sn2Sb", "space_group": "Cc", "property": "orbital make-up of the electronic states", "method": {"name": "r²SCAN+rVV10, with Löwdin's projections of the states", "program": "our DFT code", "known_error": "In our tests on 61 crystals, our DFT code and VASP agreed within 0.05 eV on a centre and 1 point on a share nine times in ten, but another choice of orbitals often changes a share by 10 to 60% of itself, and typically moves a centre by 0.1 eV, or by 0.3 for an early metal's d and 0.7 for a metal's p."}, "notes": ["Our DFT code projects the states on free atoms' orbitals, made orthogonal by Löwdin's method, and our own script averages over energy, so counts and shares are approximate.", "A shell's centre is the mean energy of the middle 80% of its filled states, over all its element's atoms, and its marks are the means around their 10% and 90% points. Its count includes its share of the bonds, so a formally empty shell has one too.", "Energies are from the Fermi level, and states are counted down to −12 eV, or −17 for Sn 5s, Sn 5p, Sb 5s and Sb 5p. A shell may have gaps between its marks, so its centre is a mean and needn't be a level. Weight in a distant band can pull a mark far out, and the centre too.", "Densities of states are of both spins, and are converged to about 5%, except beside narrow peaks and in dips. Those at the Fermi level are averaged over about 0.1 eV, so beside a steep edge they take in its tail.", "The rest of the states lies in shells that aren't named, such as most elements' outer s, or in no orbital, as between the atoms. Most metals' empty p shells aren't projected on, so their neighbours' counts and shares take in part of that weight.", "These states are calculated without spin–orbit coupling, which would split Au 5d, Sb 5p and Sn 5p."], "values": {"filled_shells": {"Au 5d": {"electrons_per_atom": 9.6, "centre_eV": -5.36, "lower_mark_eV": -6.6, "upper_mark_eV": -3.9}, "Sn 5s": {"electrons_per_atom": 1.7, "centre_eV": -7.12, "lower_mark_eV": -9.6, "upper_mark_eV": -2.1}, "Sn 5p": {"electrons_per_atom": 2.6, "centre_eV": -3.24, "lower_mark_eV": -7.4, "upper_mark_eV": -0.5}, "Sb 5s": {"electrons_per_atom": 1.8, "centre_eV": -9.3, "lower_mark_eV": -11.3, "upper_mark_eV": -3.1}, "Sb 5p": {"electrons_per_atom": 3.3, "centre_eV": -3.32, "lower_mark_eV": -7.0, "upper_mark_eV": -0.7}}, "states_at_the_fermi_level_per_eV_per_atom": 0.39, "mean_states_per_eV_per_atom_in_ranges_from_the_fermi_level": {"−1.5 to 0 eV": 0.44, "−0.3 to 0 eV": 0.38, "0 to 0.3 eV": 0.37, "0 to 1.5 eV": 0.38}, "shares_at_the_fermi_level_percent": {"Sn 5p": 46, "Sb 5p": 24, "Au 5d": 10, "Sn 5s": 8, "Sb 5s": 3, "the rest": 9}, "states_at_the_fermi_level_per_eV_per_atom_of_its_element": {"Au 5d": 0.099, "Sn 5s": 0.077, "Sn 5p": 0.45, "Sb 5s": 0.058, "Sb 5p": 0.46}}, "structure": {"cell": {"a": 11.238, "b": 7.472, "c": 6.881, "beta": 121.25}, "sites": [["Au", "4a", 0, 0.2417, 0], ["Au", "4a", 0.1757, 0.2542, 0.7851], ["Sn", "4a", 0.0796, 0.4255, 0.3864], ["Sn", "4a", 0.4174, 0.4241, 0.0745], ["Sb", "4a", 0.2623, 0.0688, 0.2065]], "relaxed_in": "r²SCAN+rVV10", "starting_structure": "a calculated one from the Alexandria database"}, "ground_state": {"method": "r²SCAN+rVV10", "program": "our DFT code", "energy_above_hull_meV_per_atom": 94, "magnetic_order": "none"}, "notes_on_the_results": {"notes": ["Within 1.5 eV of the Fermi level the density of states, per eV and atom and averaged over about 0.1 eV, is highest (0.52) at −1.20 eV. Within 1.5 eV of the Fermi level it is lowest (0.36) at +0.25 eV."]}, "run_times": {"this_property": ["Our DFT code, r²SCAN+rVV10 single point with density of states (10 atoms, 6×6×6 k-mesh, 11×11×11 k-mesh for the density of states): 69 s on 16 vCPUs (AMD EPYC)."]}}